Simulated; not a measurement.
{"formula": "LaRhPdSnSb", "space_group": "P4/nmm", "property": "orbital make-up of the electronic states", "method": {"name": "r²SCAN, with Löwdin's projections of the states", "program": "our DFT code", "known_error": "In our tests on 61 crystals, our DFT code and VASP agreed within 0.05 eV on a centre and 1 point on a share nine times in ten, but another choice of orbitals often changes a share by 10 to 60% of itself, and typically moves a centre by 0.1 eV, or by 0.3 for an early metal's d and 0.7 for a metal's p."}, "notes": ["Our DFT code projects the states on free atoms' orbitals, made orthogonal by Löwdin's method, and our own script averages over energy, so counts and shares are approximate.", "A shell's centre is the mean energy of the middle 80% of its filled states, over all its element's atoms, and its marks are the means around their 10% and 90% points. Its count includes its share of the bonds, so a formally empty shell has one too.", "Energies are from the Fermi level, and states are counted down to −12 eV, or −17 for La 5d, Sn 5s, Sn 5p, Sb 5s and Sb 5p. A shell may have gaps between its marks, so its centre is a mean and needn't be a level. Weight in a distant band can pull a mark far out, and the centre too.", "Densities of states are of both spins, and are converged to about 5%, except beside narrow peaks and in dips. Those at the Fermi level are averaged over about 0.1 eV, so beside a steep edge they take in its tail.", "The rest of the states lies in shells that aren't named, such as most elements' outer s, or in no orbital, as between the atoms. Most metals' empty p shells aren't projected on, so their neighbours' counts and shares take in part of that weight.", "The d shell of La is wide enough to take in part of the neighbours' states, so its weight in the filled states and at the Fermi level can be too high.", "The f shell of La is empty in the free atom, so its count is mixed in from other states, and its weight in the filled states and at the Fermi level depends much on the projection.", "These states are calculated without spin–orbit coupling, which would split Sb 5p and Sn 5p."], "values": {"filled_shells": {"La 5d": {"electrons_per_atom": 2.1, "centre_eV": -2.24, "lower_mark_eV": null, "upper_mark_eV": -0.3}, "La 4f": {"electrons_per_atom": 0.2, "centre_eV": -1.68, "lower_mark_eV": -4.6, "upper_mark_eV": -0.2}, "Rh 4d": {"electrons_per_atom": 8.5, "centre_eV": -2.44, "lower_mark_eV": -4.2, "upper_mark_eV": -1.0}, "Pd 4d": {"electrons_per_atom": 9.4, "centre_eV": -3.09, "lower_mark_eV": -4.6, "upper_mark_eV": -1.4}, "Sn 5s": {"electrons_per_atom": 1.3, "centre_eV": -7.86, "lower_mark_eV": -9.6, "upper_mark_eV": -3.8}, "Sn 5p": {"electrons_per_atom": 2.6, "centre_eV": -3.07, "lower_mark_eV": -6.4, "upper_mark_eV": -0.6}, "Sb 5s": {"electrons_per_atom": 1.5, "centre_eV": -9.96, "lower_mark_eV": -10.5, "upper_mark_eV": -5.7}, "Sb 5p": {"electrons_per_atom": 3.4, "centre_eV": -3.35, "lower_mark_eV": -5.0, "upper_mark_eV": -0.6}}, "states_at_the_fermi_level_per_eV_per_atom": 0.45, "mean_states_per_eV_per_atom_in_ranges_from_the_fermi_level": {"−1.5 to 0 eV": 0.72, "−0.3 to 0 eV": 0.5, "0 to 0.3 eV": 0.4, "0 to 1.5 eV": 0.36}, "shares_at_the_fermi_level_percent": {"La 5d": 25, "Rh 4d": 20, "Sb 5p": 18, "Sn 5p": 14, "Pd 4d": 11, "La 4f": 4, "Sn 5s": 1, "Sb 5s": 1, "the rest": 6}, "states_at_the_fermi_level_per_eV_per_atom_of_its_element": {"La 5d": 0.56, "La 4f": 0.092, "Rh 4d": 0.44, "Pd 4d": 0.25, "Sn 5s": 0.032, "Sn 5p": 0.31, "Sb 5s": 0.027, "Sb 5p": 0.39}}, "structure": {"origin_choice": 2, "cell": {"a": 4.565, "c": 10.671}, "sites": [["La", "2c", 0.25, 0.25, 0.2443], ["Rh", "2c", 0.25, 0.25, 0.6249], ["Pd", "2a", 0.75, 0.25, 0], ["Sn", "2b", 0.75, 0.25, 0.5], ["Sb", "2c", 0.25, 0.25, 0.8641]], "relaxed_in": "r²SCAN", "starting_structure": "a calculated one from the Open Quantum Materials Database"}, "ground_state": {"method": "r²SCAN", "program": "our DFT code", "energy_above_hull_meV_per_atom": 7, "magnetic_order": "none"}, "notes_on_the_results": {"notes": ["Part of La 5d lies far down, among the s bands, which pull its lower mark down to −7.0 eV, so that isn't given as a value.", "Within 1.5 eV of the Fermi level the density of states, per eV and atom and averaged over about 0.1 eV, is highest (0.93) at −0.80 eV. Within 1.5 eV of the Fermi level it is lowest (0.33) at +1.40 eV."]}, "run_times": {"this_property": ["Our DFT code, r²SCAN single point with density of states (10 atoms, 256 k-points, 1,350-point k-mesh for the density of states): 24 s on 16 vCPUs (AMD EPYC)."]}}